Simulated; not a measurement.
{"formula": "CsMgRhF6", "space_group": "Imma", "property": "refractive index and optical absorption", "method": {"name": "r²SCAN by independent particles, moved to HSE06's gap, without excitons, local fields, phonons or spin–orbit coupling", "program": "dft"}, "notes": ["If this gap lies between the filled and the empty d levels of Rh, excitations within that shell can absorb light far below it.", "The onsets share the error of HSE06's gap. In our tests on 13 compounds of Ru, Rh or Os without moments, to which it gave under 2.3 eV, HSE06's gap was always wider than the measured one, by 0.35 eV on average.", "The remaining notes are on the crystal's structure and ground state.", "In our tests on compounds of Rh, Ir, Pd, Pt or Au with oxygen or a halogen, the gap in r²SCAN was typically 30 to 50% narrower than HSE06's, which may itself be too wide."], "caution": "Some of these results are doubtful; see the notes after them.", "values": {"refractive_index_at_long_wavelengths": 1.58, "electronic_permittivity": 2.48, "refractive_index_at_589_nm": 1.6, "refractive_index_at_589_nm_by_polarisation": {"along a": 1.65, "along b": 1.58, "along c": 1.56}, "birefringence_at_long_wavelengths": 0.066, "birefringence_at_589_nm": 0.09, "abbe_number": 33, "onset_of_direct_absorption_at_1_per_μm_eV": 3.86, "onset_above_band_gap_eV": 0.2, "onset_of_direct_absorption_at_10_per_μm_eV": 4.24, "direct_absorption_at_589_nm_per_μm": 0, "efficiency_of_an_ideal_solar_cell_0.5_μm_thick_by_direct_absorption_percent": 0.2}, "structure": {"cell": {"a": 7.274, "b": 7.319, "c": 10.455}, "sites": [["Cs", "4e", 0, 0.25, 0.6422], ["Mg", "4a", 0, 0, 0], ["Rh", "4c", 0.25, 0.25, 0.25], ["F", "4e", 0, 0.25, 0.3278], ["F", "4e", 0, 0.25, 0.9405], ["F", "16j", 0.1964, 0.0513, 0.1281]], "relaxed_in": "r²SCAN", "starting_structure": "a calculated one from the Alexandria database"}, "ground_state": {"method": "r²SCAN", "program": "dft", "energy_above_hull_meV_per_atom": 0, "magnetic_order": "none"}, "notes_on_the_results": {"notes": ["The shift to HSE06's gap, of 1.86 eV, is probably set by d or f levels. It would then be false for the other transitions, and this spectrum far from the real one.", "Every transition is moved up by 1.86 eV, which makes the least direct gap 3.69 eV, as in HSE06. The band gap in HSE06 is 3.65 eV, and without phonons nothing is absorbed between the two.", "The transition across r²SCAN's least direct gap, at Γ, is forbidden or nearly so: its Kane energy 2|p|²/m is under 0.01 eV. No transition at that point up to 3.0 eV higher has a mean Kane energy of 1 eV.", "Some polarisation reaches 1 per μm at 3.85 eV, and at 4.81 eV all of them do, a spread of 0.96 eV. By axis, it is first reached at 3.85 eV along a, 4.81 eV along b and 3.85 eV along c.", "Up to 11 eV, the mean ε₂, smoothed by 0.1 eV, has peaks of 1.2 at 4.4 eV, 0.92 at 7.2 eV, 2.0 at 8.1 eV and 2.8 at 9.4 eV.", "The shift exceeds the gap that it corrects, so the strength of the absorption near the edge is uncertain."], "on_the_method": {"known_error": "In our test on pyrite, in which so large a shift was set by d levels, this method put the edge of absorption over 1 eV too high."}}, "run_times": {"this_property": ["HSE06 single point with band energies (18 atoms, 48 k-points, bands at 5 k-points): 25 s on 16 vCPUs (AMD EPYC).", "r²SCAN single point with independent-particle optics (18 atoms, 72 k-points, 36-point k-mesh for the optics, 146 bands, k·p interpolation between the k-points): 61 s on 4 vCPUs (Intel Xeon).", "r²SCAN single point with independent-particle optics (18 atoms, 72 k-points, 1 k-point for the optics, 37 empty bands): 26 s on 4 vCPUs (Intel Xeon).", "Together these used 12 vCPU-minutes."]}}